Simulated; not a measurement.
{"formula": "AgTeO4", "space_group": "P2/m", "property": "relaxed structure and formation energy", "method": {"name": "r²SCAN+rVV10", "program": "our DFT code", "known_error": "On layered crystals in our tests, it missed measured formation enthalpies by 0.08 eV per atom and volumes by 1.9% on average. Its competing phases and elements may have used any of our builds. Put on one zero, their energies agreed within 0.13 meV per atom in nine of ten, but about one magnetic run in fifty ended in another state."}, "notes": ["A learned potential took the relaxation's first steps, and DFT finished it. No distortion of lower symmetry was looked for, except any that an order of spins or orbitals brings, so the crystal may be unstable against one.", "The values with spin–orbit coupling rest on a further run, with no atom moved and the spins started along c. All the others leave it out. In our tests on six compounds, our DFT code and VASP differed by 0.01 eV per atom on average in the coupling's effect on the formation energy.", "The hull is built from a list of measured and predicted phases of these elements, in the same method. Most of those were relaxed by a learned potential and then loosely by DFT, which in a few left the potential's cell as it was.", "In our tests the cohesive energies of 22 transition metals missed by 0.4 eV per atom on average, and a compound carries its elements' errors in proportion.", "A label such as O1 counts that element's sites, in the structure's order.", "The formation energy is relative to fcc Ag, trigonal Te and O₂ molecules.", "A non-collinear magnetic order, of which none was calculated, may be lower.", "Its gap is called direct or indirect in the zone of the magnetic cell, which is twice as large as the crystal's primitive cell and folds its bands.", "Without a U, the gap in r²SCAN+rVV10 of a compound with moments on an open d shell can be several times too narrow.", "r²SCAN+rVV10 can choose the wrong magnetic order, or give one to a crystal that really has none."], "structure": {"cell": {"a": 5.078, "b": 3.079, "c": 5.085, "beta": 99.51}, "sites": [["Ag", "1a", 0, 0, 0], ["Te", "1h", 0.5, 0.5, 0.5], ["O", "2m", 0.3636, 0, 0.6888], ["O", "2n", 0.1797, 0.5, 0.2487]], "relaxed_in": "r²SCAN+rVV10", "before_relaxation": {"source": "a guess, made by putting other elements into another crystal's structure, and relaxing or resizing it with learned potentials", "space_group": "Cmmm", "cell": {"a": 6.594, "b": 8.436, "c": 3.111}, "sites": [["Ag", "2a", 0, 0, 0], ["Te", "2c", 0.5, 0, 0.5], ["O", "4h", 0.2092, 0, 0.5], ["O", "4i", 0, 0.3486, 0]]}}, "values": {"formation_energy_eV_per_atom": -0.699, "energy_above_hull_meV_per_atom": 95, "cohesive_energy_eV_per_atom": 3.54, "band_gap_eV": 0.76, "gap_is_direct": false, "least_direct_gap_eV": 0.84, "density_g_per_cm3": 6.34, "volume_Å3_per_atom": 13.07, "magnetic_order": "antiferromagnetic", "kind_of_order_is_decided_in_this_method": true, "net_moment_μB_per_formula_unit": 0.0, "formation_energy_with_spin_orbit_eV_per_atom": -0.689, "band_gap_with_spin_orbit_eV": 0.76, "dimensions_of_bonding": 3, "is_polar": false, "nearest_neighbours_Å": {"Te–O": 1.9, "Ag–O": 2.1}, "neighbours": {"Ag": "6 O (4 at 2.10 and 2 at 2.62 Å) [AgO₆ octahedron, uneven bonds, angles 85 to 95°]", "Te": "6 O (2 at 1.90 and 4 at 2.00 Å) [TeO₆ octahedron, angles 79 to 101°]", "O1": "2 Te at 2.00 Å (101° apart) and 1 Ag at 2.62 Å", "O2": "1 Te at 1.90 Å and 2 Ag at 2.10 Å"}, "shortest_distances_of_other_pairs_Å": {"Ag–Ag": 3.08}, "lowest_mixture_of_other_formulas": [{"formula": "Ag2TeO4", "space_group": "C2/c", "share_of_atoms": 0.583, "formation_energy_eV_per_atom": -0.724, "structure_is_from": "the Materials Project"}, {"formula": "TeO3", "space_group": "R-3c", "share_of_atoms": 0.333, "formation_energy_eV_per_atom": -1.014, "structure_is_from": "the Materials Project"}, {"formula": "O2", "space_group": "C2/m", "share_of_atoms": 0.083, "formation_energy_eV_per_atom": -0.068, "structure_is_from": "the Materials Project"}], "energy_above_that_mixture_meV_per_atom": 67}, "notes_on_the_results": {"notes": ["The crystal's relaxation began in space group Cmmm with 6 atoms in the primitive cell, and didn't keep that symmetry.", "Through its 6 O, Ag shares edges with 2 Ag, and corners with 8 Te. Through its 6 O, Te shares edges with 2 Te, and corners with 8 Ag.", "The crystal lies 95 meV per atom above another structure of this formula, one built by analogy with a form of AgNpO₄, in space group P2_1/c. That structure has a formation energy of −0.794 eV per atom and 11.7 Å³ per atom, and is listed with 12 atoms in its primitive cell. On its own mesh of k-points, that structure's gap is 0.2 eV in r²SCAN+rVV10 (a full calculation may find another magnetic order, and a gap that differs by about 1 eV)."]}, "run_times": {"relaxation_and_ground_state": ["The learned potential PET-MAD, first guess at the structure, which DFT may not use (6 atoms): 16 s on 4 vCPUs (AMD EPYC).", "Our DFT code, r²SCAN+rVV10 single point, 20 runs: from 7 s (6 atoms, 252 k-points, light settings) to 20 s (6 atoms, 512 k-points, spin-polarised) on 4 vCPUs (Intel Xeon), summing to 4.2 min.", "Our DFT code, r²SCAN+rVV10 single point, 3 runs (spin-polarised, light settings): from 5 s (12 atoms, 126 k-points) to 10 s (24 atoms, 72 k-points) on 16 vCPUs, summing to 24 s.", "Our DFT code, r²SCAN+rVV10 relaxation, 9 runs: from 7 s (6 atoms, 432 k-points, spin-polarised, 8 steps) to 29 s (12 atoms, 256 k-points, spin-polarised, 2 steps) on 16 vCPUs, summing to 2.5 min.", "Our DFT code, r²SCAN+rVV10 single point with band energies, 3 runs (12 atoms, spin-polarised): from 10 s (256 k-points, bands at 51 k-points) to 15 s (256 k-points, bands at 216 k-points) on 16 vCPUs, summing to 36 s.", "Our DFT code, r²SCAN+rVV10+SOC single point with band energies (12 atoms, 80 k-points, bands at 11 k-points): 21 s on 16 vCPUs (Intel Xeon).", "Together these used 80 vCPU-minutes."]}}